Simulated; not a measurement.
{"formula": "La2Co15Al2", "space_group": "R-3m", "property": "relaxed structure and formation energy", "method": {"name": "r²SCAN", "program": "dft", "known_error": "On magnetic metals in our tests, it missed measured formation enthalpies by 0.08 eV per atom and volumes by 2% on average. Its competing phases and elements may have used any of our builds. Put on one zero, their energies agreed within 0.13 meV per atom in nine of ten, but about one magnetic run in fifty ended in another state."}, "notes": ["A learned potential took the relaxation's first steps, and DFT finished it. No distortion of lower symmetry was looked for, except any that an order of spins or orbitals brings, so the crystal may be unstable against one.", "The hull is built from a list of measured and predicted phases of these elements, in the same method. Most of those were relaxed by a learned potential and then loosely by DFT, which in a few left the potential's cell as it was.", "In our tests the cohesive energies of 22 transition metals missed by 0.4 eV per atom on average, and a compound carries its elements' errors in proportion.", "The states at the Fermi level are averaged over about 0.1 eV.", "A label such as Co1 counts that element's sites, in the structure's order.", "The formation energy is relative to double hcp La, ferromagnetic fcc Co (lower in r²SCAN than its usual form) and fcc Al.", "Our list of phases has no other structure of this formula, so none was compared.", "r²SCAN puts the magnetic metals Cr, Fe and Co too low in energy beside many of their compounds, so one that has been made can seem unstable, most of all where that element is among its competing phases. In our tests, the formation energies of CoSb, Co₂P, Zr₂Co, HfCo₂, FeGe, FeSi and Cr₃Si lay about 0.1 to 0.2 eV per atom above measured ones, but those of Pt's alloys with Cr or Fe (CrPt₃, FePt, FePt₃ and Fe₃Pt) lay about as far below.", "r²SCAN can give a metal moments that are too large, or that the real one lacks, and can choose the wrong order."], "structure": {"cell": {"a": 8.421, "c": 12.438}, "sites": [["La", "6c", 0, 0, 0.3544], ["Co", "9d", 0.5, 0, 0.5], ["Co", "18f", 0.2795, 0, 0], ["Co", "18h", 0.1651, 0.8349, 0.1821], ["Al", "6c", 0, 0, 0.1037]], "relaxed_in": "r²SCAN", "before_relaxation": {"source": "a calculated one from the Alexandria database", "space_group": "R-3m", "cell": {"a": 8.446, "c": 12.361}, "sites": [["La", "6c", 0, 0, 0.3541], ["Co", "9d", 0.5, 0, 0.5], ["Co", "18f", 0.2822, 0, 0], ["Co", "18h", 0.1632, 0.8368, 0.1829], ["Al", "6c", 0, 0, 0.105]]}}, "values": {"formation_energy_eV_per_atom": -0.055, "energy_above_hull_meV_per_atom": 74, "cohesive_energy_eV_per_atom": 4.58, "band_gap_eV": 0.0, "states_at_fermi_level_per_eV_per_atom": 0.66, "unenhanced_sommerfeld_coefficient_mJ_per_K2_per_mol_of_atoms": 1.56, "density_g_per_cm3": 7.93, "volume_Å3_per_atom": 13.4, "magnetic_order": "ferromagnetic", "kind_of_order_is_decided_in_this_method": true, "net_moment_μB_per_formula_unit": 23.26, "dimensions_of_bonding": 3, "is_polar": false, "nearest_neighbours_Å": {"Co–Co": 2.35, "Co–Al": 2.55, "La–Co": 2.94}, "neighbours": {"La": "18 Co at 2.94 to 3.37 Å, 1 Al at 3.12 Å and 1 La at 3.62 Å", "Co1": "8 Co (4 at 2.42 and 4 at 2.43 Å), 2 Al at 2.55 Å and 2 La at 3.37 Å [icosahedron]", "Co2": "8 Co at 2.35 to 2.64 Å, 2 Al at 2.68 Å and 2 La at 3.07 Å [distorted icosahedron]", "Co3": "8 Co at 2.43 to 2.64 Å, 1 Al at 2.60 Å and 3 La (1 at 2.94, 1 at 3.17 and 1 at 3.22 Å) [distorted icosahedron]", "Al": "12 Co (3 at 2.55, 3 at 2.60 and 6 at 2.68 Å), 1 Al at 2.58 Å and 1 La at 3.12 Å"}, "lowest_mixture_of_other_formulas": [{"formula": "LaCo13", "space_group": "Fm-3c", "share_of_atoms": 0.516, "formation_energy_eV_per_atom": -0.012, "structure_is_from": "the Materials Project"}, {"formula": "LaCo3", "space_group": "R-3m", "share_of_atoms": 0.274, "formation_energy_eV_per_atom": -0.036, "structure_is_from": "Alexandria"}, {"formula": "CoAl", "space_group": "Pm-3m", "share_of_atoms": 0.21, "formation_energy_eV_per_atom": -0.537, "structure_is_from": "the Materials Project"}], "energy_above_that_mixture_meV_per_atom": 74}, "run_times": {"relaxation_and_ground_state": ["The learned potential PET-OMat, first guess at the structure, which DFT may not use (19 atoms): 12 s on 4 vCPUs (AMD EPYC).", "r²SCAN single point, 2 runs (19 atoms): 48 s (50 k-points, spin-polarised) and 65 s (6×6×6 k-mesh, light settings) on 4 vCPUs (Intel Xeon).", "r²SCAN single point, 15 runs (spin-polarised): from 20 s to 4.9 min (both of those: 19 atoms, 6×6×6 k-mesh, light settings) on 16 vCPUs (Intel Xeon), summing to 18 min.", "r²SCAN relaxation, 3 runs (spin-polarised): from 36 s (19 atoms, 175 k-points, 7 steps) to 11 min (19 atoms, 175 k-points, 2 steps) on 16 vCPUs (Intel Xeon), summing to 15 min.", "r²SCAN single point with band energies (19 atoms, 400 k-points, bands at 110 k-points, spin-polarised): 85 s on 16 vCPUs (Intel Xeon).", "Together these used 9.4 vCPU-hours."]}}